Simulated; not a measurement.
{"film": "amorphous In–Ga oxide (In:Ga = 1:1)", "defect": "one added H", "series": "Added H atoms in amorphous In–Ga oxide (In:Ga = 1:1), from site to site", "method": "Plane-wave PAW DFT in our DFT code, at the one k-point (¼, ¼, ¼) and at the film's own fixed lattice. r²SCAN found the structures, with the middle of a smooth cutoff at 330 eV in the searches and then at 540 eV. HSE06, DD-PBE0 and HISS are single points at those structures, at 510 eV. DD-PBE0 has 1/ε∞ = 0.275 of exact exchange, by the film's calculated ε∞, and HISS is a double range-separated hybrid. An even number of electrons was relaxed without spin, and then tested for a lower magnetic state in r²SCAN, but in the hybrids only at saddles with a narrow gap. \"HSE06, relaxed\" is no single point, but has each structure converged again in HSE06. At each charge DFT relaxed starting structures about the site, and for a full shell that stayed there a learned potential proposed more. The lowest form at the site was taken, which needn't be the lowest in the cell. Where hops were searched, it then settled, step by step, into any lower minimum that it reaches with its electrons kept, either over less than 0.2 eV or, if that minimum is no hop away, by a way no higher than its lowest hop. Values are for the settled form unless they say otherwise. H was searched throughout one sphere, of radius 3.5 Å about an O, so its forms lie at different places. At +1 it's a hydroxyl. At −1 it was searched as H⁻ on metal, and separately as a hydroxyl beside two electrons that metals trap within 4.2 Å of the H, and a level takes the lower of those in each method unless it says otherwise. That second search mostly began by drawing two metals together as the O between them made way. It had no learned potential, hops or settling, so how fast its form arises is unknown, and charge 0 wasn't started from it. A formation energy has the Fermi level at the conduction edge, counts O from ½O₂ and H from ½H₂ at rest, and has Kumagai and Oba's correction for a charge's images. A level (q/q′) is the Fermi level at which those charges tie. Levels are counted from the same method's conduction edge in the perfect cell, with its atoms at rest, so a negative one is in the gap and a positive one in the band. That edge is at Γ, from a 2×2×2 mesh. Electrons that spread over more than a quarter of the atoms are the band's, and give no value. Atoms' shares and charges, lengths and harmonic wavenumbers are r²SCAN's. A free energy adds the ideal gas and three modes for each atom that comes or goes, and no other change in the film's vibrations or edges. To see whether the glass itself had relaxed, each full shell's form was undone, with any missing O put back in the best of up to 25 holes. A form one hop away wasn't, and may include such a gain. It's the end of one of the lowest few hops, and others may end lower. In, Ga and Zn count as bonded to O within 2.65, 2.35 and 2.5 Å, and to H within 2.45, 2.2 and 2.25. A bond to O is broken or made if it passes that by 0.15 Å on both sides. Coordinates are in Å from the O, the vacant site, the H or the middle of two H.", "film's_making": "The film is modelled by 8 cubic, periodic and stoichiometric cells of 180 atoms, with no surface and no hydrogen of their own. A learned potential cooled each from a melt, at 10 K/ps from 1,900 to 700 K, at no pressure. r²SCAN relaxed the cells to zero pressure, though a cube keeps a shear stress of about 1 GPa, and aged them: it put a vacancy (neutral, and +2) or a proton at each O, or a hydride beside each metal atom, relaxed, undid that and relaxed again, and kept any form that was over 0.04 eV lower with no O–O or metal–metal bond. A wider search can still find lower ones. A sputtered or ALD film isn't made so, and its structure may differ.", "known_errors": "At 34 sites r²SCAN's search was repeated with twice the effort and another seed. Of their 60 forms, 49 kept their energy within 0.05 eV. Seven came out lower, by up to 0.4 eV (about 30% of r²SCAN's gap), and four higher, by up to 0.75. Forms in five compositions were relaxed again in cells eight times as large, in r²SCAN at the lower cutoff and with no new search. Some bare vacancies then gave their electrons to the band, and fell by 0.4 to 1.5 eV (30% of r²SCAN's gap or more), so the small cell can hold forms that a film wouldn't. They were all three neutral ones whose filled level lay within 0.3 eV of the conduction edge, three of 13 from there to 0.7, and seven of nine at +1 within 0.6, but none of 13 deeper forms. With electrons kept at the defect, 39 levels moved by 0.05 eV (root mean square; 4% of that gap), and 81 formation energies by 0.06, but 20 others, in which more than five atoms move over 0.5 Å, by 0.18 (15%). At the same structures, 16 r²SCAN levels differed in VASP by 0.04 eV, and 40 formation energies by 0.07 (root mean squares; 3 and 5% of the gap). From each method's conduction edge, 29 levels lay on average 0.57 eV higher in r²SCAN than in the RPA with G₀W₀'s edge, and 0.40 higher in HSE06 (19 and 14% of G₀W₀'s gap). DD-PBE0's and HISS's differed from the RPA's by 2 and 5% of it (root mean squares), though their gaps are 17% wider. Those tests were made before the hydroxyl was searched at −1. With about twice the starts its energy stayed within 0.05 eV at 17 of 24 sites, fell at six, by up to 0.3 eV (about 25% of r²SCAN's gap), and rose at one, by 0.4. A site then also starts from the whole cell's other minima, which lowered about one in eight, by a median of 0.3 eV and up to 1.2. Others may be missed by as much. In cells eight times as large, 20 forms with two electrons trapped beside one H were relaxed again too. Five of the nine whose filled level lay over r²SCAN's conduction edge or within 0.3 eV of it gave them to the band, but none of 11 deeper ones. With their electrons kept, their levels moved by 0.05 eV (root mean square; 3% of r²SCAN's gap). With the hydroxyl, 13 r²SCAN levels differed in VASP by 0.02 eV (2% of the gap), and 11 lay on average 0.57 eV over the RPA's, HSE06's 0.36 over, DD-PBE0's 0.04 under and HISS's 0.06 over (19, 12, 1 and 2% of G₀W₀'s gap). The correction for images puts its whole charge at the H, which by a model of two point charges lowers its level by about 0.02 eV.", "lab_check": "We found no measured thermodynamic level or formation energy of this defect in an amorphous film, so those and their trends with composition are unchecked. r²SCAN and HSE06 make H a shallow donor in crystalline ZnO, In₂O₃ and β-Ga₂O₃, as H or muonium is observed to be, while DD-PBE0 and HISS put its (+1/−1) level 0.3 eV under β-Ga₂O₃'s conduction edge. In dense amorphous InGaZnO₄ each method makes the lowest H⁺ stabler than the lowest H⁻ up to the conduction edge, in all eight cells, and in HSE06 no neutral atom was stable at any of 58 sites, as measured carriers and muons imply. A hydroxyl beside two trapped electrons, which was searched after that check, is stabler than the cell's lowest H⁺ at the edge in one of them in DD-PBE0 and HISS, and in none in r²SCAN or HSE06. With no bar set, H⁻'s filled level there (at the 50 or so sites where it stood out from the valence band) was on average 27% shallower in HSE06 than a measured state that grows with H but may be OH's, and 3 to 6% deeper in HISS and DD-PBE0. Five of hydrogen's harmonic wavenumbers in crystalline ZnO and In₂O₃ were 5.3% from measured ones in r²SCAN (root mean square, with the stretches' anharmonicity taken out), which just misses our bar of 5%. HSE06's gap of amorphous InGaZnO₄ is 21% under measured ones, and DD-PBE0's and HISS's are 8 to 9% over.", "cell": {"atoms": "In36 Ga36 O108", "side_Å": 13.26, "film's_density_g/cm³": 6.02}, "site": "cell 7, site 116, an O that was chosen at random, apart from its cell's others", "cell's_gap_eV": {"r²SCAN": 1.74, "HSE06": 2.77, "DD-PBE0": 3.71, "HISS": 3.72, "HSE06, relaxed": 2.83}, "calculated_static_permittivity_in_the_correction": 12.9, "charges": [{"charge": "+1", "starting_structures": "58, of which 8 went to another place or bonding", "hydrogen_is": "a hydroxyl", "hydrogen": [{"nearest_O_Å": 0.975, "next_O_Å": 1.79, "between_those_O_Å": 2.68, "nearest_O's_metals": "Ga at 1.95 Å (5 O), In at 2.16 Å (5 O)", "Bader_charge_e": 0.6}], "from_the_chosen_site_Å": 3.11, "film's_change": {"furthest_move": "Ga by 1.00 Å", "move_over_0.5_Å": "1 Ga", "bonds_broken": "1 Ga–O", "bonds_made": "1 Ga–O"}, "atoms_within_3.5_Å_xyz": "H 0.00 0.00 0.00; O -0.66 -0.69 0.22; O 1.47 0.93 0.42; Ga 0.21 -1.62 1.69; Ga 1.76 0.83 -1.37; O 1.95 -1.72 0.85; O -1.60 1.83 1.28; O 1.27 -0.67 -2.39; In -0.95 -2.42 -1.04; In 0.52 2.48 1.42; Ga -2.44 0.25 1.74; O -1.55 -1.12 2.65; O -0.44 -3.21 0.94; O 1.16 2.24 -2.36", "H's_wavenumbers_cm⁻¹": [3507, 902, 765], "formation_energy_eV": {"r²SCAN": -0.92, "HSE06": -0.78, "DD-PBE0": -0.39, "HISS": -0.47, "HSE06, relaxed": -0.75}, "of_which_the_images'_correction_in_r²SCAN_eV": 0.12, "to_add_for_a_free_energy_eV": {"for its H, against 0.05 bar of H₂": {"100 °C": 0.44, "250 °C": 0.56}}}, {"charge": "0", "searched_without": "any start from the hydroxyl beside trapped electrons, which with one electron may be a form too, and the lowest", "starting_structures": "2, of which 2 gave electrons to the conduction band", "no_form": "r²SCAN found none here, and the hybrids weren't tried."}, {"charge": "−1", "searched_as": "H⁻ on metal", "starting_structures": "45, of which 7 went to another place or bonding and 11 gave electrons to the conduction band", "hydrogen_is": "H on metal", "hydrogen": [{"nearest_O_Å": 2.466, "its_metals": "In at 1.81 Å (4 O), In at 2.23 Å (5 O)", "Bader_charge_e": -0.44}], "from_the_chosen_site_Å": 2.16, "film's_change": {"furthest_move": "O by 0.78 Å", "move_over_0.5_Å": "2 O", "bonds_broken": "1 In–O", "bonds_made": "1 In–O and 1 Ga–O"}, "atoms_within_3.5_Å_xyz": "H 0.00 0.00 0.00; In -1.02 0.03 -1.50; In 1.28 -1.82 -0.18; In -1.40 -0.72 1.89; O -0.59 -2.13 -1.09; O 1.40 2.04 0.25; O -2.21 0.86 0.80; O 2.28 -0.37 -1.34; O 0.18 -2.03 1.76; O -0.36 1.33 2.62; O -0.72 2.20 -1.88; Ga 1.42 1.61 2.08; Ga 0.23 3.15 -0.64; Ga 2.95 1.31 -0.80; O -0.14 -0.46 -3.36; Ga -1.72 2.35 1.76; O 2.07 0.00 2.75", "H's_wavenumbers_cm⁻¹": [1420, 943, 714], "highest_filled_Kohn–Sham_level_with_over_8%_on_H,_where_near_or_over_the_valence_edge_eV": {"r²SCAN": -1.22, "HSE06": -2.05, "DD-PBE0": -2.95, "HISS": -2.82, "HSE06, relaxed": -2.08}, "formation_energy_eV": {"r²SCAN": 1.25, "HSE06": 1.11, "DD-PBE0": 0.72, "HISS": 0.86, "HSE06, relaxed": 1.05}, "of_which_the_images'_correction_in_r²SCAN_eV": 0.1, "to_add_for_a_free_energy_eV": {"for its H, against 0.05 bar of H₂": {"100 °C": 0.31}}}, {"charge": "−1", "searched_as": "a hydroxyl beside two trapped electrons", "starting_structures": "100, of which 50 gave electrons to the conduction band, 17 went to another place or bonding and 5 trapped their charge elsewhere in the film", "hydrogen_is": "a hydroxyl", "hydrogen": [{"nearest_O_Å": 0.995, "next_O_Å": 1.54, "between_those_O_Å": 2.53, "nearest_O's_metals": "In at 2.11 Å (5 O), In at 2.18 Å (5 O), In at 2.27 Å (6 O)", "Bader_charge_e": 0.62}], "trapped_electrons": {"of_the_highest_filled_level": "In with 3 O has 21% (and gains 0.70 e), In with 5 O has 13% (and gains 0.40 e)", "closest_of_those_metals": "In–In at 2.79 Å, against 3.79 in the perfect film"}, "from_the_chosen_site_Å": 1.26, "film's_change": {"furthest_move": "O by 3.60 Å", "move_over_0.5_Å": "4 O and 1 In", "bonds_broken": "5 In–O and 1 Ga–O", "bonds_made": "4 In–O"}, "atoms_within_3.5_Å_xyz": "H 0.00 0.00 0.00; O -0.53 -0.84 -0.01; O 0.83 1.29 0.12; Ga 0.87 0.91 1.98; Ga -0.39 2.41 -0.77; In -1.68 -0.80 -1.78; O 1.81 -1.02 -1.56; Ga 2.45 0.67 -0.97; O -0.91 0.64 2.48; In 0.71 -2.61 -0.35; O -1.29 1.40 -2.00; In -1.89 -1.40 1.71; O 1.51 -0.83 2.35; O -2.86 0.14 0.68; Ga -2.33 1.62 1.61; O -1.08 -2.90 -1.40; O 3.17 0.83 0.95; O -1.58 2.96 0.61; O -0.45 -2.95 1.67; O 1.75 1.46 -2.63", "H's_wavenumbers_cm⁻¹": [3035, 1179, 1007], "trapped_electrons'_Kohn–Sham_level_eV": {"r²SCAN": -0.65, "HSE06": -1.28, "DD-PBE0": -2.12, "HISS": -1.83, "HSE06, relaxed": -1.34}, "formation_energy_eV": {"r²SCAN": 0.88, "HSE06": 0.6, "DD-PBE0": 0.2, "HISS": 0.29, "HSE06, relaxed": 0.55}, "of_which_the_images'_correction_in_r²SCAN_eV": 0.07, "to_add_for_a_free_energy_eV": {"for its H, against 0.05 bar of H₂": {"100 °C": 0.44}}, "relaxed_at_+1,_in_r²SCAN_at_the_lower_cutoff": {"over_the_form_given_at_+1_eV": 0.79, "film's_furthest_atom_from_its_first_place_Å": 2.64}}], "level_(+1/−1)_from_the_conduction_edge_eV": {"r²SCAN": 0.9, "HSE06": 0.69, "DD-PBE0": 0.29, "HISS": 0.38, "HSE06, relaxed": 0.65}, "that_level_with_each_form_at_−1_eV": {"searched as H⁻ on metal": {"r²SCAN": 1.08, "HSE06": 0.94, "DD-PBE0": 0.56, "HISS": 0.66, "HSE06, relaxed": 0.9}, "searched as a hydroxyl beside two trapped electrons": {"r²SCAN": 0.9, "HSE06": 0.69, "DD-PBE0": 0.29, "HISS": 0.38, "HSE06, relaxed": 0.65}}, "stable_charge_at_the_conduction_edge,_before_any_hop": {"r²SCAN": "+1", "HSE06": "+1", "DD-PBE0": "+1", "HISS": "+1", "HSE06, relaxed": "+1"}, "those_methods_agree_on_it": true, "notes": ["At charge +1, the film doesn't go back once the defect is undone, but in r²SCAN stays 0.20 eV over where it began.", "In the second form at −1, the film doesn't go back once the defect is undone, but in r²SCAN stays 1.42 eV over where it began."], "note_on_the_runs": "A run of rough relaxations has up to four, with the time of all and the steps of the longest.", "run_times": ["rough r²SCAN relaxations of a search, in our DFT code, 33 runs (180 to 181 atoms): 53 to 662 s each on 8 vCPUs (AMD EPYC, Intel Xeon).", "relaxations with a learned potential, and not DFT, 2 runs (181 atoms): 8 to 10 s each on one shared H100.", "r²SCAN relaxation and single point, in our DFT code, 6 runs (180 to 181 atoms): 249 to 397 s each on 8 vCPUs (AMD EPYC, Intel Xeon).", "single points in HSE06, DD-PBE0, HISS, with the search for lower states, in our DFT code, 3 runs (180 to 181 atoms): 45 to 53 s each on one H200.", "HSE06 relaxation and single point, in our DFT code, 3 runs (180 to 181 atoms): 22 to 26 s each on one H200.", "r²SCAN force constants by finite differences, in our DFT code, 3 runs (181 atoms): 278 to 1,360 s each on 8 vCPUs (AMD EPYC, Intel Xeon).", "the molecule H₂ in each method, in our DFT code (2 atoms): 149 s on 8 vCPUs (AMD EPYC).", "rough r²SCAN relaxations of a search, in our DFT code, 27 runs (180 to 181 atoms): 265 to 4,118 s each on 4 vCPUs (AMD EPYC, Intel Xeon).", "single points in HSE06, DD-PBE0, HISS, with the search for lower states, in our DFT code (181 atoms): 63 s on one H100.", "HSE06 relaxation and single point, in our DFT code (181 atoms): 33 s on one H100.", "r²SCAN relaxation and single point, in our DFT code (180 atoms): 15 s on one H200.", "single points in r²SCAN, HSE06, DD-PBE0, HISS, with the search for lower states, in our DFT code (180 atoms): 165 s on one H100.", "single points in HSE06, with the search for lower states, in our DFT code (180 atoms): 39 s on one H200."]}